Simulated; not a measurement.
{"formula": "C13H9BrOS", "space_group": "P2_1", "property": "spin–orbit splittings at the band edges", "method": {"name": "r²SCAN with spin–orbit coupling", "program": "dft", "known_error": "In our tests on 11 semiconductors with no atom heavier than tellurium, r²SCAN's split-off energies were typically 5% under the measured ones (in Carrier and Wei, arXiv:cond-mat/0403409), while its gaps are usually too narrow, and its spin splittings have had only one test against measurement (Sakano et al., arXiv:1205.3005)."}, "notes": ["The bands, and so the gap, were made self-consistent with spin–orbit coupling, with no atom moved.", "Coordinates of k are in the reciprocal axes of the conventional cell.", "The remaining notes are on the crystal's structure and ground state.", "In a crystal of molecules, the gap in r²SCAN+rVV10 was typically 35 to 45% narrower than by G₀W₀ in our tests."], "values": {"r²SCAN_gap_without_the_coupling_eV": 2.29, "r²SCAN_gap_with_the_coupling_eV": 2.29, "valence_top_at": "near k = (0.49, 0.47, −0.48)", "conduction_bottom_at": "Γ", "valence_spin_splitting_meV": 5, "conduction_spin_splitting_meV": 0, "conduction_spin_splitting_coefficient_α_eV_Å": "under 0.05"}, "structure": {"cell": {"a": 5.863, "b": 4.908, "c": 19.286, "beta": 94.36}, "sites": [["C", "2a", -0.0044, -0.0306, 0.0844], ["C", "2a", 0.0098, 0.0417, 0.378], ["C", "2a", 0.0519, 0.2768, 0.1832], ["C", "2a", 0.1268, 0.1602, 0.1224], ["C", "2a", 0.1604, 0.6946, 0.7949], ["C", "2a", 0.1418, 0.6295, 0.2745], ["C", "2a", 0.2124, 0.3923, 0.8918], ["C", "2a", 0.2001, 0.467, 0.2224], ["C", "2a", 0.2332, 1, 0.3626], ["C", "2a", 0.2919, 0.5013, 0.8317], ["C", "2a", 0.2806, 0.3569, 0.4418], ["C", "2a", 0.3133, 0.7994, 0.313], ["C", "2a", 0.3864, 0.1832, 0.3996], ["H", "2a", -0.0336, 0.6396, 0.2885], ["H", "2a", 0.0553, 0.8812, 0.0376], ["H", "2a", 0.1437, 0.4362, 0.642], ["H", "2a", 0.2219, 0.7775, 0.7476], ["H", "2a", 0.2904, 0.2213, 0.1048], ["H", "2a", 0.3547, 0.5183, 0.4742], ["H", "2a", 0.3765, 0.4761, 0.2085], ["H", "2a", 0.4515, 0.4328, 0.8131], ["H", "2a", 0.4331, 0.6889, 0.6077], ["O", "2a", 0.48, 0.2805, 0.6949], ["S", "2a", -0.0094, 0.3008, 0.4361], ["Br", "2a", 0.3903, 0.1263, 0.9428]], "relaxed_in": "r²SCAN+rVV10", "starting_structure": "a measured one from the Crystallography Open Database"}, "ground_state": {"method": "r²SCAN+rVV10", "program": "dft", "energy_above_hull_meV_per_atom": 230, "magnetic_order": "none"}, "notes_on_the_results": {"notes": ["Without the coupling, neither edge is a threefold level that lies clear of the other bands, so no split-off energy is given.", "Spins at the valence edge: the band's two branches lie 4.9 meV apart. The edge lies 0.042 Å⁻¹ from the zone-boundary point k = (0.5, 0.5, −0.5), where time reversal makes them meet, and 3.5 meV higher than the band there. The mean of the two branches is higher at the edge too, and without the coupling the edge already lies 0.05 Å⁻¹ from that point. So it has been moved by something besides the splitting, and no linear coefficient describes it. Close to that point the band's branches part by 2αk, with α of 0.18 eV Å along [0 1 0] and next to nothing across it, which doesn't count as the edge's.", "Spins at the conduction edge: the band's two branches lie within 1 meV of each other. Near Γ they have no splitting that is linear in k, or one with a coefficient under 0.05 eV Å. The fit gives about 0.006, which is too small to be resolved here.", "The remaining notes are on the crystal's structure and ground state.", "Its volume ends 7% smaller than in the measured structure from which it began. The calculation leaves out thermal and zero-point expansion."]}, "run_times": {"this_property": ["r²SCAN single point, 2 runs (50 atoms): 15 s (18 k-points) and 20 s (84 k-points) on 16 vCPUs (AMD EPYC).", "r²SCAN single point with band energies, 5 runs (50 atoms, 18 k-points): from 13 s (bands at 18 k-points) to 27 s (bands at 69 k-points) on 16 vCPUs (AMD EPYC), summing to 1.7 min.", "r²SCAN+SOC single point with band energies (50 atoms, 18 k-points, with a search for the band edges over many further k-points): 1.9 min on 16 vCPUs (AMD EPYC).", "Together these used 68 vCPU-minutes."]}}